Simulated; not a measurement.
{"formula": "YGaO3", "space_group": "R-3c", "property": "relaxed structure and formation energy", "method": {"name": "r²SCAN", "program": "dft", "known_error": "On oxides and halides in our tests, it missed measured formation enthalpies by 0.07 eV per atom and volumes by 1% on average. Its competing phases and elements may have used any of our builds. Put on one zero, their energies agreed within 0.13 meV per atom in nine of ten, but about one magnetic run in fifty ended in another state."}, "notes": ["A learned potential took the relaxation's first steps, and DFT finished it. No distortion of lower symmetry was looked for, except any that an order of spins or orbitals brings, so the crystal may be unstable against one.", "The hull is built from a list of measured and predicted phases of these elements, in the same method. Most of those were relaxed by a learned potential and then loosely by DFT, which in a few left the potential's cell as it was.", "In our tests the cohesive energies of 22 transition metals missed by 0.4 eV per atom on average, and a compound carries its elements' errors in proportion.", "The formation energy is relative to hcp Y (ferromagnetic in r²SCAN, unlike the real metal; the moments lower that metal by about 40 meV per Y atom), α-Ga and O₂ molecules.", "Another structure of this formula, one from the Materials Project in space group P6_3cm, lies 54 meV per atom below the crystal.", "The gap in r²SCAN is typically 20 to 30% too narrow, by our tests."], "structure": {"cell": {"a": 5.425, "c": 12.893}, "sites": [["Y", "6a", 0, 0, 0.25], ["Ga", "6b", 0, 0, 0], ["O", "18e", 0.4085, 0, 0.25]], "relaxed_in": "r²SCAN", "before_relaxation": {"source": "a calculated one from the Open Quantum Materials Database", "space_group": "R-3c", "cell": {"a": 5.445, "c": 12.936}, "sites": [["Y", "6a", 0, 0, 0.25], ["Ga", "6b", 0, 0, 0], ["O", "18e", 0.4078, 0, 0.25]]}}, "values": {"formation_energy_eV_per_atom": -2.938, "energy_above_hull_meV_per_atom": 92, "cohesive_energy_eV_per_atom": 6.03, "band_gap_eV": 4.94, "gap_is_direct": true, "least_direct_gap_eV": 4.94, "density_g_per_cm3": 6.26, "volume_Å3_per_atom": 10.96, "magnetic_order": "none", "dimensions_of_bonding": 3, "is_polar": false, "nearest_neighbours_Å": {"Ga–O": 1.96, "Y–O": 2.22}, "neighbours": {"Y": "9 O (3 at 2.22 and 6 at 2.70 Å) [3 more O at 3.21 Å]", "Ga": "6 O at 1.96 Å [GaO₆ octahedron]", "O": "2 Ga at 1.96 Å (151° apart) and 3 Y (1 at 2.22 and 2 at 2.70 Å)"}, "shortest_distances_of_other_pairs_Å": {"Y–Ga": 3.22, "Y–Y": 3.8, "Ga–Ga": 3.8}, "lowest_mixture_of_other_formulas": [{"formula": "Y3Ga5O12", "space_group": "Ia-3d", "share_of_atoms": 0.8, "formation_energy_eV_per_atom": -2.82, "structure_is_from": "the Materials Project"}, {"formula": "Y2O3", "space_group": "Ia-3", "share_of_atoms": 0.2, "formation_energy_eV_per_atom": -3.871, "structure_is_from": "the Materials Project"}], "energy_above_that_mixture_meV_per_atom": 92}, "notes_on_the_results": {"notes": ["Through its 9 O, Y shares faces with 2 Ga, edges with 6 Y and 6 Ga, and corners with 6 Y. Through its 6 O, Ga shares faces with 2 Y, edges with 6 Y, and corners with 6 Ga (Ga–O–Ga 151°).", "Another structure of this formula, one built by analogy in space group Pnma, lies 61 meV per atom below the crystal. That structure has a formation energy of −3.000 eV per atom and 11.0 Å³ per atom, and is listed with 20 atoms in its primitive cell. On its own mesh of k-points, that structure's gap is 4.8 eV in r²SCAN.", "No moments survive from a start with parallel spins.", "The band gap is direct, at Γ."]}, "run_times": {"relaxation_and_ground_state": ["The learned potential PET-MAD, first guess at the structure, which DFT may not use (10 atoms): 13 s on 4 vCPUs (AMD EPYC).", "r²SCAN single point, 2 runs (10 atoms): 7 s (7×7×7 k-mesh) and 8 s (108 k-points, spin-polarised) on 4 vCPUs (AMD EPYC).", "r²SCAN relaxation (10 atoms, 108 k-points, 5 steps): 8 s on 4 vCPUs (AMD EPYC).", "r²SCAN single point with band energies, 3 runs (10 atoms, 108 k-points): from 5 s (bands at 8 k-points) to 7 s (bands at 65 k-points) on 4 vCPUs (AMD EPYC), summing to 18 s.", "Together these used 3.6 vCPU-minutes."]}}